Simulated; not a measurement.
{"formula": "VCo2Ni8", "space_group": "C2/m", "property": "relaxed structure and formation energy", "method": {"name": "r²SCAN", "program": "dft", "known_error": "On magnetic metals in our tests, it missed measured formation enthalpies by 0.08 eV per atom and volumes by 2% on average. Its competing phases and elements may have used any of our builds. Put on one zero, their energies agreed within 0.13 meV per atom in nine of ten, but about one magnetic run in fifty ended in another state."}, "notes": ["A learned potential took the relaxation's first steps, and DFT finished it. No distortion of lower symmetry was looked for, except any that an order of spins or orbitals brings, so the crystal may be unstable against one.", "The hull is built from a list of measured and predicted phases of these elements, in the same method. Most of those were relaxed by a learned potential and then loosely by DFT, which in a few left the potential's cell as it was.", "In our tests the cohesive energies of 22 transition metals missed by 0.4 eV per atom on average, and a compound carries its elements' errors in proportion.", "The states at the Fermi level are averaged over about 0.1 eV.", "A label such as Ni1 counts that element's sites, in the structure's order.", "The formation energy is relative to bcc V, ferromagnetic fcc Co (lower in r²SCAN than its usual form) and ferromagnetic fcc Ni.", "Our list of phases has no other structure of this formula, so none was compared.", "r²SCAN puts the magnetic metals Cr, Fe and Co too low in energy beside many of their compounds, so one that has been made can seem unstable, most of all where that element is among its competing phases. In our tests, the formation energies of CoSb, Co₂P, Zr₂Co, HfCo₂, FeGe, FeSi and Cr₃Si lay about 0.1 to 0.2 eV per atom above measured ones, but those of Pt's alloys with Cr or Fe (CrPt₃, FePt, FePt₃ and Fe₃Pt) lay about as far below.", "r²SCAN can give a metal moments that are too large, or that the real one lacks, and can choose the wrong order."], "values": {"formation_energy_eV_per_atom": -0.052, "energy_above_hull_meV_per_atom": 38, "cohesive_energy_eV_per_atom": 4.72, "band_gap_eV": 0.0, "states_at_fermi_level_per_eV_per_atom": 0.88, "unenhanced_sommerfeld_coefficient_mJ_per_K2_per_mol_of_atoms": 2.08, "density_g_per_cm3": 9.01, "volume_Å3_per_atom": 10.7, "magnetic_order": "ferrimagnetic", "kind_of_order_is_decided_in_this_method": true, "net_moment_μB_per_formula_unit": 7.11, "dimensions_of_bonding": 3, "is_polar": false, "nearest_neighbours_Å": {"Co–Co": 2.42, "Ni–Ni": 2.44, "V–Ni": 2.46}, "neighbours": {"V": "12 Ni (4 at 2.46, 6 at 2.47 and 2 at 2.50 Å) [cuboctahedron]", "Co": "2 Co at 2.42 Å and 10 Ni at 2.45 to 2.51 Å [cuboctahedron]", "Ni1": "8 Ni at 2.44 to 2.53 Å, 3 Co (2 at 2.46 and 1 at 2.48 Å) and 1 V at 2.47 Å [cuboctahedron]", "Ni2": "8 Ni at 2.44 to 2.53 Å, 3 Co (2 at 2.48 and 1 at 2.50 Å) and 1 V at 2.50 Å [cuboctahedron]", "Ni3": "7 Ni at 2.44 to 2.50 Å, 3 Co (1 at 2.45 and 2 at 2.51 Å) and 2 V at 2.47 Å [cuboctahedron]", "Ni4": "2 V at 2.46 Å, 9 Ni at 2.47 to 2.50 Å and 1 Co at 2.47 Å [cuboctahedron]"}, "shortest_distances_of_other_pairs_Å": {"V–V": 3.46, "V–Co": 3.58}, "lowest_mixture_of_other_formulas": [{"formula": "VNi3", "space_group": "I4/mmm", "share_of_atoms": 0.364, "formation_energy_eV_per_atom": -0.223, "structure_is_from": "the Materials Project"}, {"formula": "CoNi8", "space_group": "I4/mmm", "share_of_atoms": 0.351, "formation_energy_eV_per_atom": -0.007, "structure_is_from": "Alexandria"}, {"formula": "CoNi", "space_group": "Pmma", "share_of_atoms": 0.286, "formation_energy_eV_per_atom": -0.024, "structure_is_from": "our own calculations"}], "energy_above_that_mixture_meV_per_atom": 38}, "structure": {"cell": {"a": 12.743, "b": 3.455, "c": 5.522, "beta": 104.47}, "sites": [["V", "2a", 0, 0, 0], ["Co", "4i", 0.2744, 0, 0.371], ["Ni", "4i", 0.0914, 0, 0.4502], ["Ni", "4i", 0.1836, 0, 0.9131], ["Ni", "4i", 0.3645, 0, 0.8191], ["Ni", "4i", 0.4532, 0, 0.2729]], "relaxed_in": "r²SCAN", "before_relaxation": {"source": "a calculated one from the Alexandria database", "space_group": "C2/m", "cell": {"a": 12.788, "b": 3.513, "c": 5.578, "beta": 104.97}, "sites": [["V", "2a", 0, 0, 0], ["Co", "4i", 0.2742, 0, 0.3705], ["Ni", "4i", 0.0921, 0, 0.452], ["Ni", "4i", 0.1834, 0, 0.9139], ["Ni", "4i", 0.3647, 0, 0.8177], ["Ni", "4i", 0.4531, 0, 0.2721]]}}, "run_times": {"relaxation_and_ground_state": ["The learned potential PET-OMat, first guess at the structure, which DFT may not use (11 atoms): 7 s on 4 vCPUs (Intel Xeon).", "r²SCAN single point (11 atoms, 80 k-points, spin-polarised): 2.0 min on 4 vCPUs (Intel Xeon).", "r²SCAN relaxation, 4 runs (spin-polarised): from 40 s (11 atoms, 360 k-points, 5 steps) to 3.5 min (44 atoms, 80 k-points, 6 steps) on 16 vCPUs (Intel Xeon), summing to 7.4 min.", "r²SCAN single point (11 atoms, 432 k-points, light settings): 31 s on 4 vCPUs (Intel Xeon).", "r²SCAN single point, 20 runs (spin-polarised): from 13 s (22 atoms, 216 k-points, light settings) to 8.8 min (22 atoms, 240 k-points, light settings) on 16 vCPUs, summing to 26 min.", "r²SCAN single point with band energies, 2 runs (11 atoms, 800 k-points, bands at 241 k-points, spin-polarised): 66 to 72 s each on 16 vCPUs (Intel Xeon).", "Together these used 9.7 vCPU-hours."]}}